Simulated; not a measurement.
{"formula": "PuSe2", "space_group": "P4/nmm", "property": "optical response and colour of a metal", "method": {"name": "r²SCAN", "program": "dft", "known_error": "In our tests on 21 metals, its reflectance near 633 nm missed the measured one by 4 percentage points in the median, but by 19 to 28 in copper, TiN and AuAl₂, and in an earlier test by 38 in VN."}, "notes": ["The spectrum is that of independent particles, without local fields or spin–orbit coupling. The free electrons' damping isn't calculated, but taken as 0.1 eV. The transitions between bands are smeared by 0.1 eV, and their lifetimes, which would smooth peaks and dips, are left out.", "These are the figures of the magnetic order that is given, and can change much with that order. The plasma energy and colour can be far off if the moments are false. Correlation, which makes the electrons of a narrow f band heavier, is left out, so the real plasma energies are probably lower. r²SCAN misplaces the f levels of Pu, so the transitions from or to them are unreliable.", "The lowest plasmon is taken as the first energy at which ε₁ rises through zero with an ε₂ under 2, or under 5 if that zero is sharp. The strongest peak of energy loss can lie far higher. Over 8 eV ε₁ often grazes zero, so the plasmon can be many eV wide, and another zero could have counted. Its energy hasn't been tested against measurement.", "The remaining notes are on the crystal's structure and ground state.", "A real form can lie above another if it is made at high pressure or temperature. DFT can also misrank two forms, as r²SCAN puts rutile above anatase, and hcp Co above bcc.", "A partly filled 5f shell has several states in r²SCAN, and a calculation can end in one that is up to 0.1 eV per atom above the lowest, with another gap and another ranking of the magnetic orders.", "r²SCAN puts the filled 5f levels of plutonium too high and the empty ones too low, which can close a gap, and then makes its magnetic order unreliable.", "r²SCAN can give a metal moments that are too large, or that the real one lacks, and can choose the wrong order."], "caution": "The crystal's structure or ground state is in some doubt; see the notes after the results.", "structure": {"origin_choice": 2, "cell": {"a": 4.135, "c": 8.397}, "sites": [["Pu", "2c", 0.25, 0.25, 0.2752], ["Se", "2a", 0.75, 0.25, 0], ["Se", "2c", 0.25, 0.25, 0.6379]], "relaxed_in": "r²SCAN", "starting_structure": "a calculated one from the Materials Project"}, "values": {"unscreened_plasma_energy_of_free_electrons_eV": 4.33, "least_unscreened_plasma_energy_over_polarisations_eV": 0.42, "polarisation_of_plasmon_and_onset": "across c", "lowest_plasmon_eV": 17.85, "interband_onset_eV": null, "reflectance_percent": {"450 nm": 23, "550 nm": 37, "633 nm": 44, "650 nm": 46}, "permittivity_at_633_nm": {"ε1": -0.31, "ε2": 5.0}, "dip_in_reflectance": {"wavelength_nm": 470, "reflectance_percent": 22}, "interband_ε2": {"0.5 eV": 23, "0.75 eV": 11, "1 eV": 11, "1.25 eV": 10, "1.5 eV": 8.3, "2 eV": 4.6, "3 eV": 4.4, "5 eV": 7.8}, "plasmonic_quality_−ε1/ε2_at_633_nm": 0.06, "colour_CIELAB": {"L*": 67, "a*": 3, "b*": 20, "C*": 20}, "sunlight_absorbed_by_an_opaque_piece_percent": 52, "daylight_through_a_10_nm_film_percent": 57, "width_of_hyperbolic_range_eV": 0.9, "absorption_of_a_small_sphere_in_water_um2_per_um3": {"400 to 700 nm": 23, "700 to 1350 nm": 7.2}, "mean_interband_ε2_from_800_to_2500_nm": 11}, "ground_state": {"method": "r²SCAN", "program": "dft", "energy_above_hull_meV_per_atom": 13, "magnetic_order": "ferromagnetic"}, "notes_on_the_results": {"notes": ["A reflectance is a flat surface's at normal incidence, and the colour is that of its mirror reflection in daylight. They and ε are means over polarisations. The film is free-standing, and the sunlight is AM1.5G. The sphere is far smaller than the wavelength, and a value for a range is a mean over photon energy. The dip is the lowest clear local minimum from 390 to 750 nm, and its place is only rough.", "The crystal is so anisotropic that the film is calculated from the whole tensor of ε, and not from its mean. The film's value is the daylight that passes through flat grains which are much wider than the wavelength, averaged over all their orientations, for unpolarised light that falls face on. A single crystal 10 nm thick would pass 51 to 63%, depending on its orientation. A film whose grains are far smaller than its thickness would pass 57%, by Bruggeman's effective medium. We haven't tested either model of the grains against a measured film, and grains of a size between them can give a value outside both.", "The free electrons' plasma energy is 4.33 eV (5.3 across c and 0.4 along c). The plasmon is given for light polarised across c, where the crystal conducts best. That polarisation's ε₁ first rises through zero at 2.48 eV, but with an ε₂ of 3.6 that is too damped to count as a plasmon. With such a loss a zero counts only if its width is under a fifth of its energy, and this one's width is 0.73 eV. The lowest zero that is sharp, or has little loss, is the plasmon at 17.85 eV.", "Up to 8 eV, the mean ε₂ of the transitions between bands has a local peak of 10 at 6.4 eV. For light polarised across c, the ε₂ of the transitions between bands is already over 1 at 0.3 eV, the lowest energy that is looked at, so no onset is given. A clear window, in which it stays under 1 just above the plasmon, is looked for only where the plasmon lies under 5 eV.", "At 633 nm, by axis, ε is −4.3 + 6.1i across c and 7.7 + 2.9i along c. Depending on the polarisation, it reflects 54% across c and 24% along c, a contrast of 30 points.", "Between 0.5 and 5 eV, a small sphere of it in water absorbs with its most prominent peak at 2.29 eV, where its cross-section for each volume is 33 μm² per μm³ and ε is −1.7 + 4.4i for the polarisation that absorbs most. The sphere's plasmon needs ε₁ near −3.5 and a small ε₂.", "From 0.3 eV, the lowest energy that is looked at, to 1.20 eV the crystal is hyperbolic: ε₁ is negative for one polarisation and positive for another, and in both larger in size than ε₂. The loss matters least at 0.34 eV, where ε is −217 + 119i across c and 16 + 8.9i along c. Its upper end is set by the negative ε₁, and just beyond it ε is −15 + 15i across c.", "The remaining notes are on the crystal's structure and ground state.", "The crystal lies 13 meV per atom above another structure of this formula, one built by analogy with a form of NdSe₂, in space group P2_1/c.", "The ground state's moments on plutonium are the spins alone, without the orbital moments that spin–orbit coupling brings. The real moments on plutonium, and their order, may be quite different, or they may vanish."]}, "run_times": {"this_property": ["r²SCAN single point with independent-particle optics (6 atoms, 576 k-points, 65 empty bands, spin-polarised): 22 min on 4 vCPUs (AMD EPYC)."]}}